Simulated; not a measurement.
{"formula": "Cs2PoBr6", "space_group": "Fm-3m", "property": "band gap", "method": {"name": "HSE06, without phonons or spin–orbit coupling, but for the values that name the coupling", "program": "dft", "known_error": "We have no test against measurement on compounds of Po or At, and in our tests on 56 of Tl, Pb or Bi, HSE06 without spin–orbit coupling missed the measured gap by 0.5 eV on average, and was usually too wide."}, "notes": ["The change that spin–orbit coupling makes to the gap is from HSE06 made self-consistent with it.", "In our tests on 16 gaps under 4 eV, HSE06 with the coupling was 0.2 eV narrower than measured on average, and it can be 1 eV narrower in an ionic crystal.", "The remaining notes are on the crystal's structure and ground state.", "Nearly all the compounds of Po from which the hull is built are copies of like elements' compounds, so a missing competing phase is likelier than usual."], "values": {"band_gap_eV": 3.16, "gap_type": "indirect", "valence_top_at": "W", "conduction_bottom_at": "L", "least_direct_gap_eV": 3.44, "least_direct_gap_at": "L", "band_gap_with_spin_orbit_eV": 2.35, "least_direct_gap_with_spin_orbit_eV": 2.68}, "structure": {"cell": {"a": 10.953}, "sites": [["Cs", "8c", 0.25, 0.25, 0.25], ["Po", "4a", 0, 0, 0], ["Br", "24e", 0.2526, 0, 0]], "relaxed_in": "r²SCAN+rVV10", "starting_structure": "a calculated one from the Materials Cloud three-dimensional crystals database, as copied in the data set Massive Atomic Diversity"}, "ground_state": {"method": "r²SCAN+rVV10", "program": "dft", "energy_above_hull_meV_per_atom": 0, "band_gap_eV": 2.74, "band_gap_with_spin_orbit_eV": 1.99, "magnetic_order": "none"}, "run_times": {"this_property": ["HSE06 single point with band energies, 2 runs (9 atoms): 26 s (16 k-points, bands at 2 k-points) and 40 s (3×3×3 k-mesh, bands at 3 k-points) on 16 vCPUs (AMD EPYC).", "HSE06+SOC single point with band energies (9 atoms, 16 k-points, bands at 2 k-points): 1.8 min on 16 vCPUs (AMD EPYC).", "Together these used 46 vCPU-minutes."]}}